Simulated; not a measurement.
{"formula": "Ca2SiF8", "space_group": "C2/m", "property": "surface energy and band edges", "of": {"face": "(0 1 0)", "termination": "2 F, with Ca2SiF4 at 1.20 Å beneath it as cut"}, "method": {"name": "r²SCAN on a slab, with HSE06 for the band edges that are marked so", "program": "dft", "known_error": "In our tests on ten faces, ionisation energies were on average 0.4 eV off in HSE06 and 0.8 in r²SCAN, and up to 1.1 and 1.7 too low (MgO), and seven faces' affinities 0.3 and 0.4 eV off on average, and up to 0.9 and 1.2; the surface energy is untested."}, "notes": ["The band edges are the crystal's own, and leave out the face's states in the gap.", "The cut breaks 10.4 Ca–F (2.37 Å) bonds per nm², for the two new faces together.", "The slab is bare and stoichiometric. A learned potential (PET-OMat) chose its cut and starting positions, from which r²SCAN relaxed it, with its middle held. A reconstruction may have been missed.", "The remaining notes are on the crystal's structure and ground state.", "The gap of a halide in r²SCAN is typically 25 to 35% too narrow, by our tests."], "caution": "Some of these results are doubtful; see the notes after them.", "values": {"surface_energy_J_per_m2": 0.33, "ionisation_energy_eV": 8.77, "electron_affinity_eV": 0.57, "ionisation_energy_hse06_eV": 9.85, "electron_affinity_hse06_eV": 0.28, "gap_at_face_eV": 7.79, "empty_surface_states_below_conduction_bottom_eV": 0.41, "tensile_surface_stress_averaged_over_directions_N_per_m": 0.5, "outer_atoms_move_out_from_slab_middle_A": {"F": -0.1}}, "structure": {"cell": {"a": 9.183, "b": 7.021, "c": 4.434, "beta": 109.47}, "sites": [["Ca", "4i", 0.3373, 0, 0.6474], ["Si", "2a", 0, 0, 0], ["F", "4i", 0.1127, 0, 0.7777], ["F", "4i", 0.4059, 0, 0.1948], ["F", "8j", 0.1168, 0.1705, 0.2411]], "relaxed_in": "r²SCAN", "starting_structure": "a calculated one from the Alexandria database", "slab": {"atoms": 55, "thickness_A": 17.6, "surface_cell": {"a": 4.43, "b": 8.77, "gamma": 99.0}}}, "ground_state": {"method": "r²SCAN", "program": "dft", "energy_above_hull_meV_per_atom": 16, "magnetic_order": "none"}, "notes_on_the_results": {"notes": ["The lowest of the face's empty states lies only 0.98 eV under the vacuum level, and so may reach well outside the face.", "The gap is wider than any in our tests, so the band edges may be off by more than in those."]}, "run_times": {"this_property": ["The learned potential PET-OMat, first guess at the structure, which DFT may not use (11 atoms): 11 s on 4 vCPUs (AMD EPYC).", "The learned potential PET-OMat, screening and relaxations of candidate slabs, 3 runs (at most 128 atoms): from 40 s (1 face) to 3.7 min (12 faces) on 16 vCPUs, summing to 5.3 min.", "r²SCAN relaxation in a fixed cell, 6 runs (cell with vacuum): from 16 s (33 atoms, 8 k-points, 5 steps) to 29 s (33 atoms, 9 k-points, 4 steps) on 16 vCPUs (Intel Xeon), summing to 2.5 min.", "r²SCAN single point, 9 runs: from 9 s (11 atoms, 100 k-points) to 73 s (33 atoms, 16 k-points, cell with vacuum) on 4 vCPUs (Intel Xeon), summing to 4.9 min.", "r²SCAN single point, 4 runs (cell with vacuum): from 11 s (33 atoms, 20 k-points) to 30 s (55 atoms, 15 k-points) on 16 vCPUs, summing to 89 s.", "r²SCAN single point with band energies, 3 runs (cell with vacuum): from 76 s (33 atoms, 20 k-points, bands at 46 k-points) to 97 s (55 atoms, 15 k-points, bands at 35 k-points) on 16 vCPUs (Intel Xeon), summing to 4.2 min.", "r²SCAN single point with band energies, 2 runs (11 atoms, bands at 1 k-point): 5 s (36 k-points) and 6 s (60 k-points) on 4 vCPUs (Intel Xeon).", "HSE06 single point with band energies (11 atoms, 36 k-points, bands at 3 k-points): 7 s on 16 vCPUs (Intel Xeon).", "HSE06 single point, 3 runs (cell with vacuum): from 36 s (33 atoms, 6 k-points) to 63 s (22 atoms, 9 k-points) on 16 vCPUs (Intel Xeon), summing to 2.5 min.", "Together these used 4.7 vCPU-hours.", "These runs were for 3 cuts of its faces together."]}}